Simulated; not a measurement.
{"formula": "ZnGaAlF6", "space_group": "P312", "property": "Pockels effect", "method": {"name": "r²SCAN perturbation theory for χ⁽²⁾, the Raman tensors, the Born charges and the vibrations at Γ, in a clamped cell at 0 K and at low optical frequency", "program": "The DFT code for χ⁽²⁾, the Raman tensors and the refractive indices for the vibrations, the Born charges and the clamped permittivity for the crystal's structure, with our own scripts for combining those by Veithen, Gonze and Ghosez's formula", "known_error": "In our tests on ten bulk crystals with gaps over 1.5 eV in r²SCAN, a main entry was typically 16% from the measured one and 0.6 to 1.3 times it, but three or four times off against films of AlN and GaN, and other entries were rougher."}, "notes": ["r is in Voigt's notation, with x along a and z along c. Symmetry gives the entries that aren't listed, and all change sign in the inverted crystal.", "Each largest value is over all polarisations of the light and directions of the field. The field's sense, which isn't given, is the one that makes r positive, and its parts' signs follow that.", "A field E changes the refractive index n by −n³rE/2.", "The remaining notes are on the crystal's structure and ground state.", "The gap of a halide in r²SCAN is typically 25 to 35% too narrow, by our tests."], "structure": {"cell": {"a": 5.162, "c": 5.583}, "sites": [["Zn", "1a", 0, 0, 0], ["Ga", "1d", "1/3", "2/3", 0.5], ["Al", "1e", "2/3", "1/3", 0], ["F", "6l", 0.3644, 0.0572, 0.8156]], "relaxed_in": "r²SCAN", "starting_structure": "a calculated one from the Alexandria database"}, "values": {"largest_r_pm_per_V": 1.21, "largest_n3r_pm_per_V": 4.44, "largest_n3r_over_the_permittivity_along_the_field_pm_per_V": 0.43, "of_the_largest_r": {"light_polarised": "at θ = 54° from z and φ = 0° from x", "field": "at θ = 90° from z and φ = 90° from x", "electrons_part_pm_per_V": 0.11, "ions_part_pm_per_V": 1.1, "clamped_permittivity_along_the_field": 10.4, "vibrations_that_give_most": [{"frequency_cm-1": 63, "part_pm_per_V": 0.87, "kinetic_energy": "74% on Ga and 16% on F"}, {"frequency_cm-1": 566, "part_pm_per_V": 0.59, "kinetic_energy": "58% on Al and 41% on F"}, {"frequency_cm-1": 423, "part_pm_per_V": -0.25, "kinetic_energy": "80% on F and 18% on Al"}]}, "r_pm_per_V": {"r41": -0.89, "r22": -0.55}, "electrons_parts_pm_per_V": {"r41": 0.0, "r22": -0.17}, "ions_parts_pm_per_V": {"r41": -0.89, "r22": -0.38}, "refractive_indices_for_light_polarised": {"across c": 1.542, "along c": 1.549}}, "ground_state": {"method": "r²SCAN", "program": "dft", "energy_above_hull_meV_per_atom": 118, "magnetic_order": "none"}, "notes_on_the_results": {"notes": ["The electrons' response keeps r²SCAN's own gap, which is about 5.1 eV on its k-mesh, though a mesh can miss the band edges. The cell is clamped, as above its acoustic resonances, so the part that a piezoelectric strain adds is left out.", "The product n³r is largest for about the same light and field as r.", "The ratio of n³r to the clamped permittivity along the field is largest for about the same light and field as r.", "The structure was relaxed with older ones. The vibrations and the Born charges have the older ones too."]}, "run_times": {"this_property": ["r²SCAN DFPT Γ-point phonons, permittivity and Born charges with their ground state (9 atoms, 81 k-points, further k-points of its own for the field's response): 32 s on 16 vCPUs (Intel Xeon).", "r²SCAN DFPT Raman tensors and χ⁽²⁾ with their ground state (9 atoms, 3×3×3 k-mesh, further k-points of its own for the field's response): 35 s on 16 vCPUs (Intel Xeon).", "Together these used 18 vCPU-minutes."]}}